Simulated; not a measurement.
{"material": "amorphous Si₂N₂O", "defect": "Zr in place of Si", "method": "These results are calculated by density functional theory, in the hybrid HSE06 unless a key names another functional. The film is modelled by 6 periodic cells, with no surface, which were chosen from 32 for a low energy, a wide gap and few dangling bonds. First the learned potential PET-MAD-S 1.6 quenched 1 from the melt at about 60 K/ps, with springs to keep hot anions from pairing; learned NEP potentials quenched 5 from the melt at about 4 K/ps and a chosen density, with springs against gas molecules, and the learned PET-MAD-S 1.6 annealed those. r²SCAN then aged each by keeping whichever of over 100 local disturbances lowered it, and r²SCAN+rVV10 relaxed it to zero stress. Plain r²SCAN then relaxed its atoms once more. Each site is a random Si atom of a cell. The film only relaxes about the defect, and isn't melted or annealed with it, so an impurity that was there during growth may be bonded otherwise. Our plane-wave PAW DFT code relaxed each charge at fixed volume and spin, first in r²SCAN (500 eV) from distorted starts and from the neighbouring charges' structures, and then in HSE06 (450 eV) from the best of those, at the k-point (¼, ¼, ¼), with Γ too for the band edges. Spin–orbit coupling and zero-point motion are left out. Charged cells have Kumagai and Oba's correction, and vertical levels that of Gake et al., both in our own code, with the film's dielectric constants from perturbation theory in r²SCAN, at Γ in one to three of its cells.", "known_error": "In our tests, mostly on vacancies, H and main-group guests in oxides and nitrides, a site's thermodynamic level in HSE06 moved by 0.05 eV in VASP at the same structures (root mean square), by 0.2 in a cell four times as large, and by 0.2 with 60% more starts, which moved a mean of six sites by 0.1. Most hardly moved, and a few by 1 eV or more. Those starts moved HSE06's vertical levels by 0.4 eV, and formation energies in both HSE06 and r²SCAN by 0.2, apart from two sites in Si₃N₄. Where we compared them, HSE06's gaps of such cells lay from about 1.5 eV under measured ones (SiO₂ and AlN) to about 1 over (Nb₂O₅), so whether a level near an edge is in a real film's gap isn't settled.", "check_against_measurements": "We found no measured level of an identified defect in an amorphous nitride. In HSE06, eleven vertical levels in amorphous oxides were 0.9 eV from measured absorption, photoemission and detrapping energies (root mean square), which misses our bar of 0.6, though an absorption also has the attraction that these leave out. The error in a change was 1.2 eV, against 2.1 for predicting none. HSE06's thermodynamic levels in two silicate glasses failed against redox potentials in melts: under 80% of pairs were in order, and changes were worse than predicting none. A melt compensates each charge and these cells don't, and the errors follow the defect's charge, by about 1 eV for each unit.", "definitions": "A level is the Fermi level at which two relaxed charges are equal in energy, whatever barrier lies between them. A vertical level keeps the atoms of its first charge, and has no attraction between electron and hole. Each method's edges are its own highest filled and lowest empty levels of the same cell with nothing added. They can be tail states, and they and the film's own traps can lie on the miscoordinated atoms that a fast quench leaves. U is the level at which a charge gains an electron less that at which it loses one. It is given only at sites where every carrier is on or beside the defect, and the spin on the Zr changes in both steps with no bond between anions made or broken, so its mean needn't be the difference of the mean levels. A carrier counts as spread if under about half of it lies in a sphere of 15 atoms' volume. So small a cell can't hold a shallow, hydrogen-like state. A state with no unpaired electron is spin-restricted. Each method has its own state of each charge, which is the lowest that it found, except that one with a spread carrier has to be 0.7 eV lower to count, and one with a carrier trapped elsewhere 0.5 eV. Charges that weren't tried can be lower, as the film itself can trap further carriers. A bond is any contact within 0.45 Å of the covalent radii's sum that no third atom bridges at over 80°. Formation energies have the Fermi level at the method's own valence edge, and exchange atoms with ω-Zr and Si. They leave out what the glass itself gained, where undoing the defect shows a gain. If the Zr held all the change, its formal valence would be the charge plus 4.", "charges_tried": ["+1", "0", "−1"], "sites": 6, "levels": [{"charges": "+1/0", "above_valence_edge_in_hse06_ev": {"mean": 0.5, "standard_deviation": 0.36, "sites": 6}, "below_conduction_edge_in_hse06_ev": {"mean": 4.18, "standard_deviation": 0.45, "sites": 6}, "above_valence_edge_by_site_in_hse06_ev": [0.58, 0.31, 0.35, 0.16, 0.44, 1.18], "above_valence_edge_where_all_carriers_are_on_or_beside_the_defect_in_hse06_ev": {"mean": 0.16, "sites": 1}, "above_valence_edge_in_r2scan_ev": {"mean": -0.01, "standard_deviation": 0.33, "sites": 6}, "notes_on_hse06": ["At 5 of the 6 sites a carrier lies mainly on the film's atoms beyond the defect's first neighbours at charge +1, in a trap that the film has anyway or that the defect made.", "At 1 of the 6 sites the spin changes on the atoms beside the Zr, and hardly on the Zr itself."]}, {"charges": "0/−1", "above_valence_edge_in_hse06_ev": {"mean": 3.69, "standard_deviation": 0.16, "sites": 6}, "below_conduction_edge_in_hse06_ev": {"mean": 1.0, "standard_deviation": 0.33, "sites": 6}, "above_valence_edge_by_site_in_hse06_ev": [3.78, 3.94, 3.69, 3.45, 3.66, 3.6], "above_valence_edge_where_all_carriers_are_on_or_beside_the_defect_in_hse06_ev": {"mean": 3.65, "standard_deviation": 0.14, "sites": 4}, "above_valence_edge_in_r2scan_ev": {"mean": 2.97, "standard_deviation": 0.16, "sites": 6}, "notes_on_hse06": ["At 2 of the 6 sites a carrier lies mainly on the film's atoms beyond the defect's first neighbours at charge −1, in a trap that the film has anyway or that the defect made."]}], "vertical_levels": [{"from_charge": "+1", "to_charge": "0", "above_valence_edge_in_hse06_ev": {"mean": 1.22, "sites": 1}, "below_conduction_edge_in_hse06_ev": {"mean": 3.56, "sites": 1}, "above_valence_edge_by_site_in_hse06_ev": [null, null, null, 1.22, null, null], "notes_on_hse06": ["At 5 of the 6 sites there is no value, as a carrier lay away from the defect, the orbital nearest the gap wasn't the defect's, the changed state wasn't found on it, or a calculation failed. The mean leaves such sites out."]}, {"from_charge": "0", "to_charge": "−1", "above_valence_edge_in_hse06_ev": {"mean": 4.87, "standard_deviation": 0.33, "sites": 5}, "below_conduction_edge_in_hse06_ev": {"mean": -0.17, "standard_deviation": 0.34, "sites": 5}, "above_valence_edge_by_site_in_hse06_ev": [5.2, null, 4.65, 4.62, 4.6, 5.26], "notes_on_hse06": ["At 3 of the 6 sites it lies within the conduction band.", "At 1 of the 6 sites there is no value, as a carrier lay away from the defect, the orbital nearest the gap wasn't the defect's, the changed state wasn't found on it, or a calculation failed. The mean leaves such sites out."]}, {"from_charge": "−1", "to_charge": "0", "above_valence_edge_in_hse06_ev": {"mean": 2.17, "standard_deviation": 0.65, "sites": 4}, "below_conduction_edge_in_hse06_ev": {"mean": 2.55, "standard_deviation": 0.96, "sites": 4}, "above_valence_edge_by_site_in_hse06_ev": [1.51, null, 2.65, 1.7, 2.81, null], "notes_on_hse06": ["At 2 of the 6 sites there is no value, as a carrier lay away from the defect, the orbital nearest the gap wasn't the defect's, the changed state wasn't found on it, or a calculation failed. The mean leaves such sites out."]}], "states_in_hse06": [{"charge": "+1", "sites_by_where_its_carriers_lie": {"some trapped elsewhere in the film": 5, "on or beside the defect": 1}, "sites_where_it_is_the_lowest_of_the_charges_tried_somewhere_in_the_gap": 6, "sites_by_unpaired_electrons": {"1": 6}, "sites_by_element_with_most_spin": {"N": 6}, "the_guests_spin_and_bonds_are_of": "the 1 of these sites with no carrier elsewhere", "spin_on_the_added_Zr_where_the_state_has_unpaired_electrons": {"mean": 0.01, "sites": 1}, "bonds_of_the_added_Zr": {"N": {"mean_number": 5.0, "mean_length_angstrom": 2.16}}, "formation_energy_in_r2scan_ev": {"mean": 0.15, "standard_deviation": 1.18, "sites": 6}}, {"charge": "0", "sites_where_it_is_the_lowest_of_the_charges_tried_somewhere_in_the_gap": 6, "sites_by_unpaired_electrons": {"0": 6}, "bonds_of_the_added_Zr": {"N": {"mean_number": 3.8, "mean_length_angstrom": 2.2}, "O": {"mean_number": 1.5, "mean_length_angstrom": 2.09}}, "formation_energy_in_r2scan_ev": {"mean": 0.13, "standard_deviation": 0.9, "sites": 6}}, {"charge": "−1", "sites_by_where_its_carriers_lie": {"on or beside the defect": 4, "some trapped elsewhere in the film": 2}, "sites_where_it_is_the_lowest_of_the_charges_tried_somewhere_in_the_gap": 6, "sites_by_unpaired_electrons": {"1": 6}, "sites_by_element_with_most_spin": {"Si": 4, "Zr": 2}, "the_guests_spin_and_bonds_are_of": "the 4 of these sites with no carrier elsewhere", "spin_on_the_added_Zr_where_the_state_has_unpaired_electrons": {"mean": 0.45, "standard_deviation": 0.23, "sites": 4}, "bonds_of_the_added_Zr": {"N": {"mean_number": 3.8, "mean_length_angstrom": 2.22}, "O": {"mean_number": 1.5, "mean_length_angstrom": 2.09}, "Si": {"mean_number": 0.5, "mean_length_angstrom": 2.68}}, "formation_energy_in_r2scan_ev": {"mean": 3.1, "standard_deviation": 0.85, "sites": 6}}], "film": {"cells": 6, "atoms_in_a_cell": {"N": 44, "O": 22, "Si": 44}, "atoms_of_all_its_cells_by_number_of_bonds_in_r2scan": {"N": {"2": 3, "3": 257, "4": 4}, "O": {"2": 128, "3": 4}, "Si": {"4": 259, "5": 5}}, "density_in_r2scan_rvv10_g_per_cm3": 2.84, "static_dielectric_constant_in_r2scan": 6.31, "electronic_dielectric_constant_in_r2scan": 3.33, "gap_in_hse06_ev": 4.68, "gap_in_r2scan_ev": 3.73, "cells_found_to_trap_one_hole_stably_with_nothing_added_in_hse06": "6 of 6", "level_of_that_hole_above_valence_edge_in_hse06_ev": {"mean": 0.44, "standard_deviation": 0.3, "sites": 6}, "cells_found_to_trap_one_electron_stably_with_nothing_added_in_hse06": "6 of 6", "level_of_that_electron_above_valence_edge_in_hse06_ev": {"mean": 3.75, "standard_deviation": 0.5, "sites": 6}}, "run_times": ["a batch of r²SCAN relaxations in our DFT code, 74 runs (110 atoms): 11 to 458 s each on 16 vCPUs (AMD EPYC, Intel Xeon).", "a batch of r²SCAN single points in our DFT code, 6 runs (110 atoms): 8 to 13 s each on 16 vCPUs (AMD EPYC).", "a batch of HSE06 relaxations in our DFT code, 30 runs (110 atoms): 50 to 986 s each on 16 vCPUs (AMD EPYC).", "a batch of HSE06 single points in our DFT code, 11 runs (110 atoms): 23 to 307 s each on 16 vCPUs (AMD EPYC)."]}